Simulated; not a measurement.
{"molecule": "SiMe3(iPr)", "what": "The cross section and rate for the ionisation of isopropyltrimethylsilane by electrons, with its polarisability, in the gas", "formula": "C6H16Si", "ligands": {"Me": "methyl", "iPr": "isopropyl"}, "about": "Each species is calculated as one molecule in vacuum, in its lowest form found. Molecules are chosen to fill series, and some have never been made.", "series": ["The ions of MMe3(iPr), in the gas", "The ions of Si(iPr)X3, in the gas", "The ions of SiMe3X, in the gas", "The ions of SiMe₄₋ₙ(iPr)ₙ, in the gas"], "method": {"structure": "The lowest form found of the neutral, a singlet, from starts that the learned potential OrbMol-v2 proposed. It was relaxed in ωB97X-D3(BJ), in PySCF.", "cross_section": "The binary-encounter-Bethe (BEB) model of Kim and Rudd (Phys. Rev. A 50, 3954), a formula with no fitted constant, on the binding and kinetic energies of Hartree–Fock orbitals from PySCF 2.15.1. Those are in def2-TZVP. The level with the largest share (98%) of the orbital that ωB97X-D3(BJ)'s ion lacks is moved to ωB97M-V's vertical ionisation energy, as is any that lies above that, and the others keep Hartree–Fock's energies, which are often too deep. The rates depend strongly on those levels, so they're rougher than the peak. It's the total over all the ions that a collision gives, but leaves out excitation followed by autoionisation. Orbitals of like energies are listed together. Atoms beyond Ne have that basis uncontracted, and SBKJC core potentials, after Huo and Kim (Chem. Phys. Lett. 319, 576). Ionisation from those cores is left out.", "on_G₀W₀'s_levels": "The same sum, on ωB97X-D3(BJ)'s orbitals in that basis, with their binding energies from PySCF's G₀W₀ (density-fitted, by analytic continuation), and with no level moved. Each estimates a band of the photoelectron spectrum, without spin–orbit coupling, though beyond about 20 eV a real band often breaks up into satellites. Levels that DFT puts deeper than 40 eV only keep DFT's energies, and are marked so. A level's make-up is Löwdin's, in the free atoms' orbitals.", "dipole_and_polarisability": "ωB97M-V without its VV10 term, in PySCF, with all electrons in x2c-TZVPPall and diffuse functions. The polarisability is the electronic part alone, from the dipole in small static fields."}, "checks_against_measurements": ["On 13 measured peak cross sections of main-group molecules (etchants, CO2 and halides of Si, Ga, Ge and Sn), BEB on Hartree–Fock's levels is off by a mean of 1.54 Å² (20.6%), and it misses the limits that were set beforehand (20% in values, 50% in their differences, and 85% of those with the right sign). Its mean signed error is -9.8%, and its largest is 3.71 Å². Its differences between related molecules are 38% off, and 10 of the 11 that are clearly not zero have the right sign. On those 13, BEB on G₀W₀'s levels is off by 22.7%, and misses the limits too. On 7 more (alcohols, oxides of nitrogen and C2H2), which are too few to judge, the two are off by 12.5% and 20.6%, or 16.1% and 19.5% with a rough value for SiMe4.", "The rates, and the cross sections away from the peak, aren't checked.", "On 240 measured photoelectron bands up to 20 eV, of 50 small closed-shell molecules with no metal (matched in order), G₀W₀ is off by a mean of 0.24 eV (1.6%) and at most 1.0 eV, which passes the limit of 3% that was set beforehand. On 58 measured first bands of closed shells, many with heavy atoms, G₀W₀ is off by a mean of 0.15 eV (1.3%) and at most 0.5 eV, which passes the limit of 3% that was set beforehand. Radicals' aren't checked.", "On 16 measured polarisabilities (of hydrides, halides, three metallocenes and OsO4), ωB97M-V is off by a mean of 0.31 Å³ (3.6%), which passes the limit of 6% that was set beforehand, as do its trends. It had no case like this one, so this counts as unchecked."], "vertical_ionisation_energy_eV": {"ωB97M-V": 9.53, "PBE0-D3(BJ)": 9.28, "r²SCAN-D4": 9.12, "B2GP-PLYP-D3(BJ)": 9.51, "CCSD(T)": 9.67}, "Hartree–Fock_orbitals_[binding_eV,kinetic_eV,electrons]": [[10.6, 30.5, 2, "moved to the ionisation energy"], [11.5, 29.3, 4], [12.8, 29.5, 2], [12.9, 32.7, 2], [14.3, 26.8, 8], [14.7, 25.4, 2], [15.2, 24.6, 6], [15.8, 22.2, 2], [16.4, 25.0, 2], [17.4, 21.3, 2], [21.5, 32.2, 2], [25.0, 33.5, 6], [26.0, 29.1, 2], [28.5, 33.1, 2], [304.8, 435.9, 12]], "BEB_cross_section_Å²": {"10 eV": 0.0699, "12 eV": 0.477, "15 eV": 1.98, "20 eV": 6.7, "30 eV": 13.5, "50 eV": 19.0, "70 eV": 20.1, "100 eV": 19.4, "200 eV": 15.2, "500 eV": 8.78, "1000 eV": 5.29}, "its_peak": {"eV": 72, "Å²": 20.1}, "BEB_rate_coefficient_for_Maxwellian_electrons_m³_per_s": {"kT = 2 eV": {"value": 3.5e-16, "with_the_methods'_highest_and_lowest_ionisation_energies": [3.3e-16, 4e-16]}, "kT = 3 eV": {"value": 3.2e-15, "with_the_methods'_highest_and_lowest_ionisation_energies": [3.1e-15, 3.4e-15]}, "kT = 5 eV": {"value": 2.3e-14, "with_the_methods'_highest_and_lowest_ionisation_energies": [2.3e-14, 2.4e-14]}, "kT = 10 eV": {"value": 1.3e-13, "with_the_methods'_highest_and_lowest_ionisation_energies": [1.3e-13, 1.3e-13]}}, "on_G₀W₀'s_levels": {"G₀W₀_levels_[binding_eV,kinetic_eV,electrons,make-up]": [[9.9, 31.0, 2, "62% C 2p, 20% H 1s"], [10.8, 30.0, 4, "70% C 2p"], [12.1, 30.0, 2, "58% C 2p, 39% H 1s"], [12.1, 33.1, 2, "72% C 2p, 25% H 1s"], [13.5, 27.5, 8, "60% C 2p, 38% H 1s"], [13.9, 26.0, 2, "59% C 2p, 35% H 1s"], [14.3, 25.0, 6, "62% C 2p, 32% H 1s"], [14.8, 22.3, 2, "60% C 2p, 25% H 1s"], [15.3, 25.6, 2, "67% C 2p, 25% H 1s"], [16.0, 21.7, 2, "64% C 2p"], [19.2, 32.8, 2, "33% C 2s, 31% H 1s"], [22.0, 34.4, 6, "50% C 2s, 36% H 1s"], [22.8, 29.5, 2, "49% C 2s, 32% H 1s"], [24.6, 33.5, 2, "61% C 2s, 23% H 1s"], [278.9, 435.5, 12, "99% C 1s", "DFT's"]], "BEB_cross_section_Å²": {"10 eV": 0.0133, "12 eV": 0.579, "15 eV": 2.77, "20 eV": 8.17, "30 eV": 15.7, "50 eV": 21.4, "70 eV": 22.3, "100 eV": 21.4, "200 eV": 16.6, "500 eV": 9.53, "1000 eV": 5.72}, "its_peak": {"eV": 70, "Å²": 22.4}, "BEB_rate_coefficient_for_Maxwellian_electrons_m³_per_s": {"kT = 2 eV": 4.3e-16, "kT = 3 eV": 4e-15, "kT = 5 eV": 2.8e-14, "kT = 10 eV": 1.5e-13}, "agreement": "Its first level, at 9.90 eV, is 4% above ωB97M-V's vertical ionisation energy. Its peak is 11% above that on Hartree–Fock's levels, and its rate at kT = 3 eV is 25% above theirs."}, "in_ωB97M-V": {"dipole_moment_D": 0.12, "mean_polarisability_Å³": 15.2}, "atoms_in_ωB97X-D3(BJ)_Å": "Si 0.000 0.000 0.000; C 1.116 -1.454 -0.402; H 2.156 -1.118 -0.545; H 1.112 -2.195 0.413; H 0.800 -1.965 -1.326; C 0.672 0.885 1.511; H 1.717 1.196 1.348; H 0.652 0.230 2.397; H 0.088 1.789 1.746; C -0.021 1.186 -1.454; H -0.399 0.698 -2.367; H -0.656 2.063 -1.250; H 0.996 1.552 -1.668; C -2.687 0.520 0.761; C -1.746 -0.623 0.357; C -2.319 -1.420 -0.822; H -2.316 1.069 1.640; H -2.803 1.248 -0.060; H -3.695 0.143 1.006; H -1.647 -1.309 1.220; H -3.324 -1.813 -0.592; H -1.681 -2.277 -1.090; H -2.416 -0.786 -1.720", "run_times": ["ωB97X-D3(BJ) relaxations of a neutral species, with its vibrations, and its single points in four functionals and with spin–orbit coupling, and its ions at that structure, its Hartree–Fock orbitals and its dipole in small fields, in PySCF (23 atoms): 840 s on 8 vCPUs (AMD EPYC).", "ωB97X-D3(BJ) single points of a neutral and its cation, with the neutral's Hartree–Fock orbitals and G0W0 levels, in PySCF (23 atoms): 75 s on 8 vCPUs (AMD EPYC)."]}